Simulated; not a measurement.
{"formula": "Y2VO5", "space_group": "C2/c", "property": "surface energy and band edges", "of": {"face": "(1 1 0)", "termination": "O, with VO at 0.17 Å beneath it as cut"}, "method": {"name": "r²SCAN+U (U = 1 eV on V) on a slab", "program": "dft", "known_error": "Magnets with a gap are untested, and on ten faces of other crystals ionisation energies were on average 0.8 eV too low in r²SCAN and 0.4 eV off in HSE06, and up to 1.7 and 1.1 too low. No slab in those tests had a U."}, "notes": ["The slab was started in the crystal's magnetic order, and no other was tried at the face.", "The moments are sizes, for each element's outermost atoms, however deep those lie. Each is within a sphere whose radius is about 0.4 of its atom's shortest bond, so a change in that bond at the face changes the value by that alone.", "The cut breaks 10.7 Y–O (2.29 to 2.85 Å) and 2.7 V–O (1.83 Å) bonds per nm², for the two new faces together.", "The slab is bare and stoichiometric. A learned potential (PET-OMat) chose its cut and starting positions, from which r²SCAN+U relaxed it, with its middle held. A reconstruction may have been missed.", "The remaining notes are on the crystal's structure and ground state.", "r²SCAN+U can choose the wrong magnetic order, or give one to a crystal that really has none.", "A U can give moments to a compound with one d electron that really has none, as it does the metal SrVO₃, and VO₂, whose ions really pair."], "caution": "Some of these results are doubtful; see the notes after them.", "structure": {"cell": {"a": 15.082, "b": 6.828, "c": 10.26, "beta": 121.75}, "sites": [["Y", "8f", 0.0326, 0.2396, 0.4557], ["Y", "8f", 0.1339, 0.1417, 0.8328], ["V", "8f", 0.1856, 0.4038, 0.3102], ["O", "8f", 0.0202, 0.1036, 0.903], ["O", "8f", 0.078, 0.515, 0.1473], ["O", "8f", 0.1115, 0.191, 0.3084], ["O", "8f", 0.194, 0.1596, 0.6674], ["O", "8f", 0.2064, 0.4298, 0.9576]], "relaxed_in": "r²SCAN+U (U = 1 eV on V)", "starting_structure": "a calculated one from the Materials Project", "slab": {"atoms": 96, "thickness_A": 18.1, "surface_cell": {"a": 8.28, "b": 9.61, "gamma": 110.5}}}, "values": {"surface_energy_J_per_m2": 0.87, "ionisation_energy_eV": 4.48, "electron_affinity_eV": 3.31, "gap_at_face_eV": 1.17, "tensile_surface_stress_averaged_over_directions_N_per_m": 0.8, "outer_atoms_move_out_from_slab_middle_A": {"O": -0.3}, "moment_within_spheres_of_topmost_atoms_μB": {"V": 1.21}, "their_moment_within_spheres_in_the_crystal_μB": {"V": 0.71}}, "ground_state": {"method": "r²SCAN+U", "program": "dft", "energy_above_hull_meV_per_atom": 68, "magnetic_order": "ferromagnetic", "kind_of_order_is_decided_in_this_method": false}, "notes_on_the_results": {"notes": ["A calculation of the band edges in HSE06 failed.", "In the slab's middle, the orbitals that have a U started from the crystal's own filling. Near its faces they went on from a thinner slab's, which had started from that too. The free atoms were slightly shaken. Some or all of the outer V ions ended in another filling than the crystal's. The outer ions' other fillings weren't searched, and one may lie lower.", "The remaining notes are on the crystal's structure and ground state.", "The magnetic order is undecided, since the lowest states are too close to rank with confidence.", "The gap depends on the order: in r²SCAN+U and on the same k-points, another state, with opposed spins and no net moment, has a gap that is 0.10 eV wider."]}, "run_times": {"this_property": ["The learned potential PET-OMat, first guess at the structure, which DFT may not use (32 atoms): 10 s on 4 vCPUs (AMD EPYC).", "The learned potential PET-OMat, screening and relaxations of candidate slabs, 4 runs: from 1.8 min (at most 96 atoms, 1 face) to 11 min (at most 96 atoms, 12 faces) on 16 vCPUs, summing to 20 min.", "r²SCAN+U relaxation in a fixed cell, 10 runs (spin-polarised): from 4.3 min (32 atoms, 3×3×3 k-mesh, 6 steps) to 47 min (96 atoms, 6 k-points, cell with vacuum, 8 steps) on 16 vCPUs (AMD EPYC), summing to 3.9 h.", "r²SCAN+U single point, 14 runs (spin-polarised): from 22 s (32 atoms, 3×3×3 k-mesh) to 11 min (96 atoms, 9 k-points, cell with vacuum) on 16 vCPUs (AMD EPYC), summing to 55 min.", "r²SCAN+U single point with band energies, 3 runs (96 atoms, 9 k-points, spin-polarised, cell with vacuum): from 18 min (bands at 17 k-points) to 23 min (bands at 20 k-points) on 32 vCPUs (Intel Xeon), summing to 60 min.", "r²SCAN+U single point with band energies (32 atoms, 18 k-points, bands at 1 k-point, spin-polarised): 23 s on 16 vCPUs (AMD EPYC).", "HSE06 single point with band energies (32 atoms, 18 k-points, bands at 3 k-points, spin-polarised): 11 min on 16 vCPUs (AMD EPYC).", "HSE06 single point, unfinished, 2 runs (64 atoms, 4 k-points, spin-polarised, cell with vacuum): 6.7 to 20 h each on 16 vCPUs (AMD EPYC).", "HSE06 single point (64 atoms, 4 k-points, spin-polarised, cell with vacuum): 94 min on 16 vCPUs (AMD EPYC).", "Together these used 570 vCPU-hours.", "These runs were for 4 cuts of its faces together."]}}